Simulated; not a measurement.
{"material": "amorphous B₀.₆Sc₀.₄O₁.₅ on monolayer WSe₂", "family": "amorphous insulators on monolayer channels", "design": {"channel": "WSe2", "host": "B", "guest": "Sc", "share": 0.4, "nitrogen": 0}, "what": "one cell of amorphous B₀.₆Sc₀.₄O₁.₅", "formula": "Sc19B29O72", "method": "Quenched from the melt with the learned potential PET-MAD, which also gave the vibrations, and relaxed with its cell in r²SCAN (our DFT code). The gap with vibrations is from one snapshot, so its difference from the gap at rest is noisy. A gap is at Γ. It passes over one filled level for every 20 anions, and up to as many empty ones that are spread over fewer than ten atoms. The optical permittivity is from r²SCAN in VASP.", "check_against_measurements": {"summary": "This method failed its check, against 20 barriers for holes by photoemission on MoS₂ and WS₂ of one or more layers. A change of insulator was 1.31 eV off (root mean square), where 0.5 was allowed and predicting no change gives 1.28. The values were 1.0 eV off, and the worst, one each of TiO₂ and ZnO, 2.5 eV. Three changes of channel on silica were 0.95 eV off, against 0.57. Six conduction edges by internal photoemission were from 0.4 eV too low to 1.4 eV too high. These figures are from before hydrogen was tethered to the anions in the melt. The channel's gap, which the barrier for electrons subtracts, is unchecked, as are the density, the permittivity and the bonds.", "properties": {}}, "caveats": ["By our own rule, a cell is partly crystallised if its cations' strongest Bragg peak is over half a perfect crystal's. Glassy ones have 0.15 to 0.4 of it, and some lie between.", "The hybrid's gaps of these glasses can miss those of real films by about 2 eV either way. Silica's is 9.9 eV against a measured 8.9 (Afanas'ev and Stesmans, 2000)."], "quench_ps": 14.1, "partly_crystallised": false, "density_g_cm3": 2.525, "optical_permittivity_zz": 2.814, "gap_ev": {"r2scan": 4.8, "hse06": 6.124, "dielectric_dependent_pbe0": 8.018, "dielectric_dependent_pbe0_with_vibrations": 7.761}, "cations": {"B": {"anions_around": 3.0, "median_bond_angstrom": 1.375}, "Sc": {"anions_around": 6.316, "median_bond_angstrom": 2.139}}, "largest_force_left_ev_angstrom": 0.055, "structure_from_learned_potential": {"lattice_angstrom": [[11.563, 0.0, 0.0], [0.0, 11.563, 0.0], [0.0, 0.0, 11.563]], "sites_fractional": [["B", 0.4187, 0.5998, 0.0686], ["O", 0.4201, 0.9276, 0.0275], ["B", 0.8764, 0.7255, 0.4654], ["O", 0.5758, 0.5304, 0.4449], ["O", 0.8509, 0.0702, 0.4859], ["O", 0.0816, 0.786, 0.0431], ["O", 0.3241, 0.591, 0.2835], ["B", 0.48, 0.4199, 0.7081], ["O", 0.3092, 0.8674, 0.4305], ["B", 0.6019, 0.6955, 0.1458], ["O", 0.3377, 0.6825, 0.0994], ["Sc", 0.3819, 0.4713, 0.3937], ["O", 0.5918, 0.9553, 0.5719], ["O", 0.164, 0.1294, 0.9807], ["Sc", 0.3252, 0.2641, 0.7543], ["O", 0.902, 0.373, 0.1709], ["O", 0.5161, 0.2854, 0.118], ["O", 0.1734, 0.9324, 0.1352], ["O", 0.3741, 0.8446, 0.6283], ["O", 0.8106, 0.5508, 0.9922], ["O", 0.9339, 0.0104, 0.0611], ["O", 0.337, 0.0459, 0.1844], ["O", 0.2478, 0.9082, 0.9111], ["O", 0.5657, 0.4923, 0.672], ["O", 0.4139, 0.8251, 0.8488], ["B", 0.5368, 0.1844, 0.1619], ["Sc", 0.2618, 0.4967, 0.8778], ["O", 0.6156, 0.8096, 0.1158], ["B", 0.8393, 0.0939, 0.0447], ["B", 0.2368, 0.9927, 0.2166], ["Sc", 0.7324, 0.0747, 0.3582], ["Sc", 0.2109, 0.5719, 0.6246], ["Sc", 0.0983, 0.9767, 0.9571], ["O", 0.4659, 0.2215, 0.8736], ["O", 0.2162, 0.4246, 0.7183], ["O", 0.3832, 0.5023, 0.0149], ["B", 0.8311, 0.345, 0.7132], ["Sc", 0.5266, 0.9006, 0.7246], ["O", 0.4566, 0.3254, 0.6404], ["O", 0.6513, 0.2057, 0.4524], ["O", 0.7301, 0.3081, 0.6734], ["B", 0.4179, 0.0185, 0.1043], ["B", 0.9273, 0.0419, 0.5682], ["O", 0.8417, 0.2152, 0.2964], ["Sc", 0.5216, 0.6298, 0.5737], ["O", 0.1129, 0.5173, 0.4857], ["O", 0.0695, 0.8723, 0.7881], ["O", 0.5473, 0.0309, 0.8459], ["B", 0.0068, 0.9502, 0.733], ["O", 0.1909, 0.7437, 0.2215], ["B", 0.2021, 0.9119, 0.4073], ["O", 0.0222, 0.063, 0.7813], ["O", 0.9926, 0.5386, 0.1166], ["O", 0.5024, 0.329, 0.3864], ["B", 0.6453, 0.7264, 0.8074], ["B", 0.0855, 0.7791, 0.5233], ["B", 0.1314, 0.409, 0.4339], ["Sc", 0.9383, 0.6812, 0.0221], ["B", 0.0074, 0.59, 0.8092], ["B", 0.8735, 0.9331, 0.1344], ["O", 0.2444, 0.3127, 0.9181], ["O", 0.9386, 0.943, 0.6344], ["B", 0.5792, 0.8975, 0.474], ["B", 0.3602, 0.8862, 0.9312], ["B", 0.9342, 0.4895, 0.2066], ["O", 0.6477, 0.4393, 0.9428], ["O", 0.6698, 0.6576, 0.238], ["O", 0.1007, 0.8752, 0.4537], ["O", 0.6351, 0.9238, 0.3721], ["O", 0.8527, 0.2047, 0.0862], ["O", 0.8975, 0.5372, 0.3041], ["O", 0.1653, 0.746, 0.6004], ["O", 0.3823, 0.0939, 0.7423], ["O", 0.2383, 0.3767, 0.4048], ["O", 0.5202, 0.0776, 0.1016], ["O", 0.6581, 0.8348, 0.8554], ["O", 0.0157, 0.5517, 0.6953], ["O", 0.3633, 0.571, 0.5404], ["Sc", 0.9252, 0.4088, 0.9867], ["B", 0.708, 0.5382, 0.9318], ["O", 0.0434, 0.2896, 0.9365], ["Sc", 0.8881, 0.2645, 0.4709], ["Sc", 0.4998, 0.3678, 0.966], ["Sc", 0.9433, 0.5112, 0.5292], ["O", 0.1421, 0.2181, 0.7158], ["O", 0.8074, 0.634, 0.502], ["Sc", 0.2449, 0.808, 0.7549], ["Sc", 0.7306, 0.5472, 0.3693], ["O", 0.8067, 0.9835, 0.2199], ["O", 0.0053, 0.1323, 0.5901], ["O", 0.5813, 0.1651, 0.2727], ["O", 0.8634, 0.8176, 0.12], ["O", 0.9515, 0.6804, 0.8516], ["O", 0.5943, 0.7317, 0.6994], ["O", 0.8433, 0.8017, 0.3879], ["O", 0.9862, 0.7139, 0.5125], ["O", 0.8693, 0.3729, 0.8217], ["B", 0.4669, 0.1155, 0.8219], ["B", 0.1525, 0.2418, 0.9491], ["O", 0.0621, 0.5104, 0.888], ["O", 0.2524, 0.6436, 0.7868], ["Sc", 0.7345, 0.8226, 0.2605], ["O", 0.7466, 0.0532, 0.9931], ["B", 0.3871, 0.838, 0.5128], ["O", 0.4191, 0.4328, 0.8095], ["B", 0.2846, 0.6676, 0.2068], ["B", 0.1482, 0.812, 0.1337], ["Sc", 0.0542, 0.3726, 0.7635], ["B", 0.571, 0.2387, 0.3701], ["O", 0.4973, 0.8021, 0.47], ["O", 0.7844, 0.4073, 0.4632], ["O", 0.9264, 0.3533, 0.6315], ["O", 0.1974, 0.9987, 0.3263], ["O", 0.0277, 0.3484, 0.4248], ["B", 0.865, 0.2601, 0.1922], ["Sc", 0.6213, 0.3654, 0.5475], ["O", 0.6715, 0.6268, 0.8611], ["Sc", 0.617, 0.943, 0.9821], ["B", 0.0613, 0.14, 0.6968], ["O", 0.5334, 0.6156, 0.0922]]}, "structure_after_r2scan": {"lattice_angstrom": [[11.372, 0.176, 0.049], [0.176, 11.636, 0.042], [0.049, 0.042, 11.533]], "sites_fractional": [["B", 0.4219, 0.5986, 0.0675], ["O", 0.4223, 0.9277, 0.0271], ["B", 0.8685, 0.7218, 0.4677], ["O", 0.5735, 0.5289, 0.4432], ["O", 0.8555, 0.0704, 0.4875], ["O", 0.0889, 0.7806, 0.0398], ["O", 0.3283, 0.5925, 0.2848], ["B", 0.4805, 0.4231, 0.7062], ["O", 0.3001, 0.8654, 0.4323], ["B", 0.6044, 0.6949, 0.1428], ["O", 0.3374, 0.6809, 0.0988], ["Sc", 0.386, 0.4748, 0.397], ["O", 0.5883, 0.9555, 0.566], ["O", 0.1641, 0.1344, 0.9879], ["Sc", 0.3274, 0.2683, 0.7533], ["O", 0.897, 0.3717, 0.1728], ["O", 0.5172, 0.2808, 0.1148], ["O", 0.1709, 0.9306, 0.1335], ["O", 0.3709, 0.8469, 0.6291], ["O", 0.8087, 0.561, 0.9938], ["O", 0.9338, 0.0107, 0.0608], ["O", 0.3343, 0.0392, 0.1889], ["O", 0.2513, 0.9162, 0.9076], ["O", 0.5684, 0.492, 0.6701], ["O", 0.4185, 0.8224, 0.8497], ["B", 0.5374, 0.1804, 0.1615], ["Sc", 0.2603, 0.498, 0.8824], ["O", 0.617, 0.8079, 0.1121], ["B", 0.8361, 0.0954, 0.046], ["B", 0.2311, 0.9895, 0.2174], ["Sc", 0.7343, 0.0705, 0.3618], ["Sc", 0.2075, 0.5752, 0.6278], ["Sc", 0.1, 0.9845, 0.959], ["O", 0.4756, 0.2223, 0.8666], ["O", 0.2168, 0.4283, 0.722], ["O", 0.3879, 0.5013, 0.0159], ["B", 0.8313, 0.3443, 0.7119], ["Sc", 0.5277, 0.9005, 0.7209], ["O", 0.4543, 0.3326, 0.6362], ["O", 0.6505, 0.202, 0.4539], ["O", 0.7316, 0.3035, 0.6722], ["B", 0.4173, 0.0154, 0.1067], ["B", 0.9331, 0.0429, 0.57], ["O", 0.8454, 0.2116, 0.298], ["Sc", 0.5237, 0.6311, 0.5735], ["O", 0.116, 0.5137, 0.4887], ["O", 0.0649, 0.876, 0.8007], ["O", 0.5504, 0.0274, 0.8422], ["B", 0.0074, 0.9556, 0.7399], ["O", 0.1905, 0.7457, 0.2244], ["B", 0.1908, 0.91, 0.4078], ["O", 0.0301, 0.0684, 0.7814], ["O", 0.9925, 0.5327, 0.1167], ["O", 0.5054, 0.3311, 0.3819], ["B", 0.6469, 0.7237, 0.8054], ["B", 0.0757, 0.7803, 0.5276], ["B", 0.1377, 0.4071, 0.4347], ["Sc", 0.9453, 0.6796, 0.017], ["B", 0.0001, 0.5935, 0.8062], ["B", 0.8756, 0.9322, 0.1339], ["O", 0.2458, 0.3138, 0.9195], ["O", 0.9391, 0.9482, 0.6422], ["B", 0.5747, 0.8983, 0.4684], ["B", 0.364, 0.8876, 0.9302], ["B", 0.9362, 0.4852, 0.2085], ["O", 0.6575, 0.437, 0.9503], ["O", 0.6718, 0.6574, 0.2368], ["O", 0.0881, 0.8748, 0.4552], ["O", 0.6287, 0.9258, 0.3651], ["O", 0.8482, 0.2049, 0.0879], ["O", 0.9035, 0.5327, 0.3086], ["O", 0.1568, 0.7502, 0.6069], ["O", 0.3847, 0.0984, 0.7395], ["O", 0.2467, 0.3748, 0.4044], ["O", 0.519, 0.0745, 0.1042], ["O", 0.6647, 0.8285, 0.8555], ["O", 0.0106, 0.5509, 0.6944], ["O", 0.363, 0.5762, 0.5443], ["Sc", 0.9149, 0.41, 0.9881], ["B", 0.7069, 0.5405, 0.9333], ["O", 0.0415, 0.2949, 0.9376], ["Sc", 0.8957, 0.2614, 0.4689], ["Sc", 0.5067, 0.3649, 0.9635], ["Sc", 0.9427, 0.5071, 0.5252], ["O", 0.1446, 0.2231, 0.7134], ["O", 0.8014, 0.6285, 0.5], ["Sc", 0.2428, 0.8073, 0.7596], ["Sc", 0.7294, 0.5429, 0.3653], ["O", 0.8067, 0.9815, 0.2202], ["O", 0.0153, 0.1293, 0.5866], ["O", 0.5842, 0.1634, 0.2723], ["O", 0.8684, 0.8177, 0.1188], ["O", 0.9436, 0.6867, 0.8453], ["O", 0.5984, 0.734, 0.6956], ["O", 0.8328, 0.7998, 0.3918], ["O", 0.9796, 0.7116, 0.516], ["O", 0.8655, 0.3776, 0.8196], ["B", 0.4719, 0.1165, 0.8172], ["B", 0.153, 0.2456, 0.9527], ["O", 0.0548, 0.5167, 0.8899], ["O", 0.2498, 0.644, 0.7915], ["Sc", 0.7332, 0.8224, 0.2566], ["O", 0.7435, 0.056, 0.9939], ["B", 0.3821, 0.8387, 0.5129], ["O", 0.422, 0.4345, 0.8102], ["B", 0.2857, 0.6685, 0.2079], ["B", 0.1491, 0.811, 0.1325], ["Sc", 0.0529, 0.376, 0.7658], ["B", 0.5727, 0.2376, 0.3687], ["O", 0.4948, 0.8033, 0.4674], ["O", 0.7847, 0.4023, 0.46], ["O", 0.9288, 0.3516, 0.6307], ["O", 0.1847, 0.9958, 0.3254], ["O", 0.0334, 0.3483, 0.4242], ["B", 0.8638, 0.2587, 0.1935], ["Sc", 0.623, 0.3625, 0.5456], ["O", 0.6623, 0.6195, 0.8556], ["Sc", 0.6203, 0.9398, 0.9789], ["B", 0.0679, 0.1427, 0.6944], ["O", 0.5377, 0.6165, 0.0886]]}, "run_times": ["r²SCAN and HSE06 on the channel in our DFT code, 2 runs (3 to 12 atoms): 24 to 45 s each on 16 vCPUs (AMD EPYC, Intel Xeon).", "melt, quench and vibrations of the glass with PET-MAD, 6 runs (120 atoms): 2,357 to 3,299 s each on 4 vCPUs (AMD EPYC).", "r²SCAN relaxation of the glass in our DFT code, 6 runs (120 atoms): 150 to 556 s each on 16 vCPUs (AMD EPYC).", "levels of the glass in our DFT code, once with HSE06 and twice with dielectric-dependent PBE0, 6 runs (120 atoms): 279 to 596 s each on 16 vCPUs (AMD EPYC, Intel Xeon).", "melt and quench of the film with PET-MAD, 16 runs (157 atoms): 1,929 to 2,889 s each on 4 vCPUs (AMD EPYC).", "relaxation of the sheet on the film with PET-MAD and D3, 16 runs (193 atoms): 492 to 846 s each on 4 vCPUs (AMD EPYC).", "r²SCAN+rVV10 relaxation of the stack in our DFT code, 16 runs (193 atoms): 77 to 153 s each on 16 vCPUs (AMD EPYC, Intel Xeon)."]}